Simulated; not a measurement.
{"formula": "KCuSnTe3", "space_group": "P2_1/m", "property": "relaxed structure and formation energy", "method": {"name": "r²SCAN+rVV10", "program": "dft"}, "notes": ["A learned potential took the relaxation's first steps, and DFT finished it. No distortion of lower symmetry was looked for, except any that an order of spins or orbitals brings, so the crystal may be unstable against one.", "The values with spin–orbit coupling rest on a further run, with no atom moved. All the others leave it out.", "The hull is built from a list of measured and predicted phases of these elements, in the same method. Most of those were relaxed by a learned potential and then loosely by DFT, which in a few left the potential's cell as it was.", "In our tests the cohesive energies of 22 transition metals missed by 0.4 eV per atom on average, and a compound carries its elements' errors in proportion.", "A label such as Te1 counts that element's sites, in the structure's order.", "The formation energy is relative to bcc K, fcc Cu, grey Sn and trigonal Te.", "Our list of phases has no other structure of this formula, so none was compared.", "r²SCAN+rVV10 puts Cu's and Ag's filled d levels too high, so such a compound's gap is typically 0.6 to 1.1 eV too narrow, and can close."], "caution": "Some of these results are doubtful; see the notes after them.", "structure": {"cell": {"a": 9.726, "b": 4.248, "c": 9.727, "beta": 108.99}, "sites": [["K", "2e", 0.241, 0.25, 0.1945], ["Cu", "2e", 0.5674, 0.25, 0.0641], ["Sn", "2e", 0.146, 0.25, 0.6706], ["Te", "2e", 0.4639, 0.25, 0.7859], ["Te", "2e", 0.8315, 0.25, 0.5414], ["Te", "2e", 0.8541, 0.25, 0.1179]], "relaxed_in": "r²SCAN+rVV10", "before_relaxation": {"source": "a calculated one from the Alexandria database", "space_group": "P2_1/m", "cell": {"a": 9.962, "b": 4.307, "c": 10.046, "beta": 110.16}, "sites": [["K", "2e", 0.2364, 0.25, 0.1951], ["Cu", "2e", 0.5664, 0.25, 0.0657], ["Sn", "2e", 0.1485, 0.25, 0.6694], ["Te", "2e", 0.4667, 0.25, 0.7909], ["Te", "2e", 0.8348, 0.25, 0.54], ["Te", "2e", 0.8489, 0.25, 0.1218]]}}, "values": {"formation_energy_eV_per_atom": -0.467, "energy_above_hull_meV_per_atom": 36, "cohesive_energy_eV_per_atom": 3.14, "band_gap_eV": 0.0, "states_at_fermi_level_per_eV_per_atom": 0.1, "unenhanced_sommerfeld_coefficient_mJ_per_K2_per_mol_of_atoms": 0.24, "density_g_per_cm3": 5.28, "volume_Å3_per_atom": 31.67, "magnetic_order": "none", "formation_energy_with_spin_orbit_eV_per_atom": -0.463, "band_gap_with_spin_orbit_eV": 0.0, "states_at_fermi_level_with_spin_orbit_per_eV_per_atom": 0.12, "dimensions_of_bonding": 3, "is_polar": false, "nearest_neighbours_Å": {"Cu–Te": 2.56, "Sn–Te": 2.9, "K–Te": 3.53}, "neighbours": {"K": "7 Te at 3.53 to 3.59 Å", "Cu": "4 Te (1 at 2.56, 2 at 2.65 and 1 at 2.66 Å) and 2 Cu at 2.59 Å [CuTe₄, with angles of 101, 104, 107 and 120°]", "Sn": "6 Te at 2.90 to 3.02 Å [SnTe₆ octahedron]", "Te1": "3 Cu (1 at 2.56 and 2 at 2.65 Å), 1 Sn at 2.93 Å and 2 K at 3.53 Å", "Te2": "3 Sn (1 at 2.90 and 2 at 3.02 Å) and 2 K at 3.58 Å", "Te3": "1 Cu at 2.66 Å, 2 Sn at 2.96 Å and 3 K (2 at 3.57 and 1 at 3.59 Å)"}, "shortest_distances_of_other_pairs_Å": {"Cu–Sn": 3.78, "K–Cu": 3.78}, "lowest_mixture_of_other_formulas": [{"formula": "K2SnTe3", "space_group": "Cmce", "share_of_atoms": 0.5, "formation_energy_eV_per_atom": -0.839, "structure_is_from": "the Materials Project"}, {"formula": "Cu5Sn2Te7", "space_group": "C2", "share_of_atoms": 0.467, "formation_energy_eV_per_atom": -0.16, "structure_is_from": "the Materials Project"}, {"formula": "SnTe", "space_group": "Fm-3m", "share_of_atoms": 0.033, "formation_energy_eV_per_atom": -0.283, "structure_is_from": "the Materials Project"}], "energy_above_that_mixture_meV_per_atom": 36}, "notes_on_the_results": {"notes": ["The states at the Fermi level are averaged over about 0.1 eV. Its bands overlap so little that this average may be what gives it most of them, so they and the Sommerfeld coefficient are only rough.", "Through its 4 Te, Cu shares edges with 2 Cu and 2 Sn, and corners with 2 Cu (Cu–Te–Cu 107°) and 1 Sn. Through its 6 Te, Sn shares edges with 2 Cu and 4 Sn, and a corner with 1 Cu. That count leaves out K.", "No lower state came from starting with parallel or opposed spins.", "It has no gap, as the valence and conduction bands overlap, by at least 0.17 eV.", "With spin–orbit coupling it has no gap, as the valence and conduction bands overlap by at least 0.13 eV. Without it there is none, as they overlap by at least 0.17 eV. The two overlaps come from different k-points, so a change in them needn't all be the coupling's."], "on_the_method": {"known_error": "On compounds with a large volume per atom in our tests, it missed measured formation enthalpies by 0.06 eV per atom and volumes by 1.7% on average. Its competing phases and elements may have used any of our builds. Put on one zero, their energies agreed within 0.13 meV per atom in nine of ten, but about one magnetic run in fifty ended in another state."}}, "run_times": {"relaxation_and_ground_state": ["The learned potential PET-MAD, first guess at the structure, which DFT may not use (12 atoms): 9 s on 4 vCPUs (AMD EPYC).", "r²SCAN+rVV10 single point (12 atoms, 24 k-points, spin-polarised): 22 s on 4 vCPUs (Intel Xeon).", "r²SCAN+rVV10 single point, 11 runs: from 5 s (12 atoms, 100 k-points, light settings) to 23 s (24 atoms, 48 k-points, spin-polarised, light settings) on 16 vCPUs (Intel Xeon), summing to 2.5 min.", "r²SCAN+rVV10 relaxation (12 atoms, 100 k-points, 6 steps): 24 s on 16 vCPUs (Intel Xeon).", "r²SCAN+rVV10 single point with band energies, 3 runs (12 atoms, 120 k-points): from 11 s (bands at 9 k-points) to 25 s (bands at 186 k-points) on 16 vCPUs (Intel Xeon), summing to 49 s.", "r²SCAN+rVV10 single point with density of states (12 atoms, 48 k-points, 384-point k-mesh for the density of states): 29 s on 16 vCPUs (Intel Xeon).", "r²SCAN+rVV10+SOC single point with density of states (12 atoms, 48 k-points, 384-point k-mesh for the density of states): 5.4 min on 16 vCPUs (Intel Xeon).", "r²SCAN+rVV10+SOC single point with band energies (12 atoms, 48 k-points, bands at 14 k-points): 27 s on 16 vCPUs (Intel Xeon).", "Together these used 2.7 vCPU-hours."]}}